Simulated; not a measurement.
{"formula": "Pd(NO3)2", "space_group": "P2_1/c", "property": "dielectric response", "method": {"name": "r²SCAN perturbation theory for the field, and r²SCAN+rVV10 finite displacements for the vibrations, at 0 K", "program": "dft", "known_error": "In our tests against measurements, in r²SCAN, electronic permittivities under 5, in transition metals' compounds, were typically 10% off (4 crystals), and static ones under 20 were 4% off (85, mostly measured at room temperature)."}, "notes": ["The indices and the reflectance, at normal incidence, hold well below the gap and above the vibrations, and the polarisability is by Clausius and Mossotti's relation. A single permittivity is a mean over directions, and the single index and the reflectance follow from the mean electronic permittivity. The principal indices are listed lowest first, and the birefringence is their spread.", "Tensors have x along a and y in the plane of a and b, and a Born tensor is that of the atom at its site's listed position, with a row for each direction of the field. An element's sites are numbered in the structure's order.", "The listed frequencies are harmonic, at Γ and transverse, with each degenerate set given once. Stability away from Γ wasn't calculated.", "The remaining notes are on the crystal's structure and ground state.", "In our tests on compounds of Rh, Ir, Pd, Pt or Au with oxygen or a halogen, the gap in r²SCAN+rVV10 was typically 30 to 50% narrower than HSE06's, which may itself be too wide."], "values": {"static_permittivity": 4.95, "electronic_permittivity": 3.79, "ionic_permittivity": 1.17, "refractive_index": 1.95, "principal_refractive_indices": [1.811, 1.883, 2.13], "birefringence": 0.319, "reflectance_below_the_gap": 0.103, "electronic_polarisability_Å3_per_formula_unit": 12.1, "static_permittivity_tensor": [[3.84, 0, -0.5], [0, 4.58, 0], [-0.5, 0, 6.43]], "electronic_permittivity_tensor": [[3.37, 0, -0.32], [0, 3.55, 0], [-0.32, 0, 4.45]], "born_charges_e": [{"site": "Pd", "mean": 1.83, "tensor": [[1.52, 0.53, -0.39], [0.68, 1.78, 0.54], [-0.49, 0.21, 2.18]]}, {"site": "N", "mean": 2.26, "tensor": [[1.86, -1.13, -0.28], [0.1, 1.53, 1.87], [1.52, 0.74, 3.38]]}, {"site": "O1", "mean": -1.01, "tensor": [[-0.65, 0.18, -0.3], [-0.24, -0.48, -0.89], [-1.1, -0.33, -1.9]]}, {"site": "O2", "mean": -1.14, "tensor": [[-0.62, -0.57, 0.58], [-0.18, -1.08, 1.27], [0.01, 0.99, -1.72]]}, {"site": "O3", "mean": -1.02, "tensor": [[-1.35, 0.86, 0.2], [0.51, -0.86, -0.44], [-0.18, -0.21, -0.85]]}], "infrared_active_frequencies_cm-1": [75, 116, 119, 141, 165, 215, 220, 236, 244, 269, 276, 328, 339, 406, 437, 749, 749, 769, 770, 795, 797, 1031, 1034, 1190, 1222, 1522, 1544], "permittivity_that_each_adds": [0.0, 0.02, 0.02, 0.0, 0.0, 0.0, 0.08, 0.08, 0.01, 0.01, 0.0, 0.17, 0.16, 0.0, 0.03, 0.01, 0.01, 0.0, 0.0, 0.0, 0.0, 0.04, 0.0, 0.32, 0.1, 0.07, 0.02], "other_optical_frequencies_cm-1": [122, 125, 129, 161, 171, 187, 226, 245, 254, 289, 346, 362, 744, 752, 752, 754, 765, 778, 1036, 1037, 1225, 1323, 1540, 1550], "highest_polar_longitudinal_frequency_cm-1": 1573}, "structure": {"cell": {"a": 4.61, "b": 5.93, "c": 8.138, "beta": 108.53}, "sites": [["Pd", "2a", 0, 0, 0], ["N", "4e", 0.2939, 0.1848, 0.328], ["O", "4e", 0.031, 0.1935, 0.2099], ["O", "4e", 0.3315, 0.1919, 0.9614], ["O", "4e", 0.5015, 0.0684, 0.3171]], "relaxed_in": "r²SCAN+rVV10", "starting_structure": "a calculated one from the Materials Project"}, "ground_state": {"method": "r²SCAN+rVV10", "program": "dft", "energy_above_hull_meV_per_atom": 0, "magnetic_order": "none"}, "notes_on_the_results": {"notes": ["Light that passes straight through the layers has indices of 1.883 and 2.128, which differ by 0.245.", "For a field straight across the layers the static permittivity is 3.80. Of the 1.17 that the ions add to the mean permittivity, 0.32 comes from the vibration at 1190 cm⁻¹ (kinetic energy 71% N and 29% O), 0.17 from that at 328 cm⁻¹ (48% O, 41% Pd and 12% N) and 0.16 from that at 339 cm⁻¹ (47% Pd, 41% O and 12% N). The polar vibrations' mean frequency, weighted by what each adds and taken over inverse squares, is 402 cm⁻¹. That leaves out those under 220 cm⁻¹, which together add only 0.05.", "The lowest optical vibration's kinetic energy is 62% Pd and 37% O, and the highest one's 65% N and 35% O.", "The structure's symmetry forbids piezoelectricity."]}, "run_times": {"this_property": ["r²SCAN+rVV10 finite-difference Γ-point phonons with their ground state (18 atoms, 72 k-points): 1.8 min on 16 vCPUs (AMD EPYC).", "r²SCAN DFPT permittivity and Born charges with their ground state (18 atoms, 72 k-points, 72-point k-mesh for the density and further k-points of its own for the field's response): 14 s on 16 vCPUs (AMD EPYC).", "Together these used 33 vCPU-minutes."]}}